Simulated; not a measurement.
{"formula": "NdN", "space_group": "Fm-3m", "property": "Bader charges", "method": {"name": "r²SCAN, with Bader's analysis of the density", "program": "our DFT code", "known_error": "In our tests on ten compounds of lanthanides with 4f in the core, our DFT code's charge on the lanthanide was 0.03 to 0.08 e higher than VASP's, and no other element's differed by more."}, "notes": ["A Bader charge is not an oxidation state: in a salt it's usually smaller, and in an alloy it also counts how the atoms share the space.", "Our own script averages the atoms' charges, and gives any maximum of the density on a bond between two like atoms of a non-metal or metalloid to those atoms.", "The remaining notes are on the crystal's structure and ground state.", "Nd is calculated as trivalent, with its 4f electrons held in the core, so their moment and levels are left out. Its PAW file is pslibrary's, regenerated with an added f projector that was set by agreement with VASP."], "caution": "The crystal's structure or ground state is in some doubt; see the notes after the results.", "values": {"mean_charges_e": {"Nd": 1.84, "N": -1.84}, "mean_basin_volumes_Å3": {"Nd": 17.7, "N": 16.6}}, "structure": {"cell": {"a": 5.156}, "sites": [["Nd", "4a", 0, 0, 0], ["N", "4b", 0.5, 0.5, 0.5]], "relaxed_in": "r²SCAN", "starting_structure": "a measured one from the Crystallography Open Database"}, "ground_state": {"method": "r²SCAN", "program": "our DFT code", "energy_above_hull_meV_per_atom": 0, "magnetic_order_without_4f_moments": "none"}, "notes_on_the_results": {"notes": ["The remaining notes are on the crystal's structure and ground state.", "In r²SCAN, a gap as narrow as this crystal's is often half the real one, or less."]}, "run_times": {"this_property": ["Our DFT code, r²SCAN single point with Bader charges (2 atoms, 10×10×10 k-mesh): 2 s on 4 vCPUs (AMD EPYC)."]}}